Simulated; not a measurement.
{"formula": "La3AuGa3Ge2", "space_group": "P-62m", "property": "relaxed structure and formation energy", "method": {"name": "r²SCAN", "program": "dft", "known_error": "On alloys and other crystals with few anions or none in our tests, it missed measured formation enthalpies by 0.05 eV per atom and volumes by 1.5% on average. Its competing phases and elements may have used any of our builds. Put on one zero, their energies agreed within 0.13 meV per atom in nine of ten, but about one magnetic run in fifty ended in another state."}, "notes": ["A learned potential took the relaxation's first steps, and DFT finished it. No distortion of lower symmetry was looked for, except any that an order of spins or orbitals brings, so the crystal may be unstable against one.", "The values with spin–orbit coupling rest on a further run, with no atom moved. All the others leave it out.", "The hull is built from a list of measured and predicted phases of these elements, in the same method. Most of those were relaxed by a learned potential and then loosely by DFT, which in a few left the potential's cell as it was.", "In our tests the cohesive energies of 22 transition metals missed by 0.4 eV per atom on average, and a compound carries its elements' errors in proportion.", "The states at the Fermi level are averaged over about 0.1 eV.", "The formation energy is relative to double hcp La, fcc Au, α-Ga and diamond Ge.", "Our list of phases has no other structure of this formula, so none was compared."], "structure": {"cell": {"a": 7.397, "c": 4.418}, "sites": [["La", "3f", 0.4111, 0, 0], ["Au", "1a", 0, 0, 0], ["Ga", "3g", 0.7685, 0, 0.5], ["Ge", "2d", "1/3", "2/3", 0.5]], "relaxed_in": "r²SCAN", "before_relaxation": {"source": "a guess, made by putting other elements into a known structure and scaling its cell", "space_group": "P-62m", "cell": {"a": 7.378, "c": 4.459}, "sites": [["La", "3f", 0.4197, 0, 0], ["Au", "1a", 0, 0, 0], ["Ga", "3g", 0.7512, 0, 0.5], ["Ge", "2d", "1/3", "2/3", 0.5]]}}, "values": {"formation_energy_eV_per_atom": -0.746, "energy_above_hull_meV_per_atom": 147, "cohesive_energy_eV_per_atom": 4.24, "band_gap_eV": 0.0, "states_at_fermi_level_per_eV_per_atom": 0.49, "unenhanced_sommerfeld_coefficient_mJ_per_K2_per_mol_of_atoms": 1.16, "density_g_per_cm3": 7.68, "volume_Å3_per_atom": 23.26, "magnetic_order": "none", "formation_energy_with_spin_orbit_eV_per_atom": -0.753, "band_gap_with_spin_orbit_eV": 0.0, "states_at_fermi_level_with_spin_orbit_per_eV_per_atom": 0.49, "dimensions_of_bonding": 3, "is_polar": false, "nearest_neighbours_Å": {"Au–Ga": 2.79, "Ga–Ge": 2.92, "La–Au": 3.04}, "neighbours": {"La": "1 Au at 3.04 Å, 4 Ge at 3.14 Å, 6 Ga (4 at 3.44 and 2 at 3.45 Å) and 4 La at 3.87 Å", "Au": "6 Ga at 2.79 Å and 3 La at 3.04 Å", "Ga": "2 Au at 2.79 Å, 2 Ge at 2.92 Å, 2 Ga at 2.97 Å and 6 La (4 at 3.44 and 2 at 3.45 Å)", "Ge": "3 Ga at 2.92 Å and 6 La at 3.14 Å"}, "lowest_mixture_of_other_formulas": [{"formula": "La2Ga3Ge", "space_group": "Pmm2", "share_of_atoms": 0.667, "formation_energy_eV_per_atom": -0.85, "structure_is_from": "Alexandria"}, {"formula": "LaAuGe", "space_group": "P6_3mc", "share_of_atoms": 0.333, "formation_energy_eV_per_atom": -0.977, "structure_is_from": "the Materials Project"}], "energy_above_that_mixture_meV_per_atom": 147}, "notes_on_the_results": {"notes": ["No lower state came from starting with parallel or opposed spins."]}, "run_times": {"relaxation_and_ground_state": ["The learned potential PET-MAD, first guess at the structure, which DFT may not use (9 atoms): 13 s on 4 vCPUs (AMD EPYC).", "r²SCAN single point, 9 runs: from 12 s (9 atoms, 200 k-points, light settings) to 56 s (18 atoms, 100 k-points, spin-polarised, light settings) on 4 vCPUs (AMD EPYC), summing to 4.0 min.", "r²SCAN single point, 3 runs (18 atoms, spin-polarised, light settings): from 23 s (100 k-points) to 30 s (144 k-points) on 16 vCPUs (AMD EPYC), summing to 77 s.", "r²SCAN relaxation (9 atoms, 225 k-points, 6 steps): 30 s on 4 vCPUs (AMD EPYC).", "r²SCAN single point with band energies (9 atoms, 243 k-points, bands at 116 k-points): 15 s on 16 vCPUs (AMD EPYC).", "r²SCAN single point with density of states (9 atoms, 112 k-points, 896-point k-mesh for the density of states): 26 s on 4 vCPUs (AMD EPYC).", "r²SCAN+SOC single point with density of states (9 atoms, 112 k-points, 896-point k-mesh for the density of states): 33 s on 16 vCPUs (AMD EPYC).", "Together these used 54 vCPU-minutes."]}}